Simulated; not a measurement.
{"formula": "Ca2Ni3AlGe4", "space_group": "P-4m2", "property": "orbital make-up of the electronic states", "method": {"name": "r²SCAN, with Löwdin's projections of the states", "program": "our DFT code", "known_error": "In our tests on 61 crystals, our DFT code and VASP agreed within 0.05 eV on a centre and 1 point on a share nine times in ten, but another choice of orbitals often changes a share by 10 to 60% of itself, and typically moves a centre by 0.1 eV, or by 0.3 for an early metal's d and 0.7 for a metal's p."}, "notes": ["Our DFT code projects the states on free atoms' orbitals, made orthogonal by Löwdin's method, and our own script averages over energy, so counts and shares are approximate.", "A shell's centre is the mean energy of the middle 80% of its filled states, over all its element's atoms, and its marks are the means around their 10% and 90% points. Its count includes its share of the bonds, so a formally empty shell has one too.", "Energies are from the Fermi level, and states are counted down to −12 eV, or −17 for Al 3p, Ge 4s and Ge 4p. A shell may have gaps between its marks, so its centre is a mean and needn't be a level. Weight in a distant band can pull a mark far out, and the centre too.", "Densities of states are of both spins, and are converged to about 5%, except beside narrow peaks and in dips. Those at the Fermi level are averaged over about 0.1 eV, so beside a steep edge they take in its tail.", "The rest of the states lies in shells that aren't named, such as most elements' outer s, or in no orbital, as between the atoms. Most metals' empty p shells aren't projected on, so their neighbours' counts and shares take in part of that weight.", "The empty d shell of Ca is projected on for the shares, and not for the counts.", "The d shell of Ca is wide enough to take in part of the neighbours' states, so its weight at the Fermi level can be too high."], "values": {"filled_shells": {"Ni 3d": {"electrons_per_atom": 8.9, "centre_eV": -1.99, "lower_mark_eV": -3.4, "upper_mark_eV": -0.9}, "Al 3p": {"electrons_per_atom": 2.3, "centre_eV": -4.46, "lower_mark_eV": -9.5, "upper_mark_eV": -1.0}, "Ge 4s": {"electrons_per_atom": 1.5, "centre_eV": -8.93, "lower_mark_eV": -11.1, "upper_mark_eV": -3.8}, "Ge 4p": {"electrons_per_atom": 3.3, "centre_eV": -3.29, "lower_mark_eV": -6.6, "upper_mark_eV": -0.7}}, "states_at_the_fermi_level_per_eV_per_atom": 0.41, "mean_states_per_eV_per_atom_in_ranges_from_the_fermi_level": {"−1.5 to 0 eV": 0.77, "−0.3 to 0 eV": 0.45, "0 to 0.3 eV": 0.37, "0 to 1.5 eV": 0.32}, "shares_at_the_fermi_level_percent": {"Ni 3d": 37, "Ge 4p": 36, "Ca 3d": 13, "Ge 4s": 3, "Al 3p": 3, "the rest": 8}, "states_at_the_fermi_level_per_eV_per_atom_of_its_element": {"Ca 3d": 0.26, "Ni 3d": 0.5, "Al 3p": 0.13, "Ge 4s": 0.035, "Ge 4p": 0.36}}, "structure": {"cell": {"a": 4.051, "c": 10.197}, "sites": [["Ca", "2g", 0, 0.5, 0.2586], ["Ni", "1a", 0, 0, 0], ["Ni", "2g", 0, 0.5, 0.6214], ["Al", "1b", 0.5, 0.5, 0], ["Ge", "1c", 0.5, 0.5, 0.5], ["Ge", "1d", 0, 0, 0.5], ["Ge", "2g", 0, 0.5, 0.8528]], "relaxed_in": "r²SCAN", "starting_structure": "a calculated one from the Alexandria database"}, "ground_state": {"method": "r²SCAN", "program": "our DFT code", "energy_above_hull_meV_per_atom": 59, "magnetic_order": "none"}, "notes_on_the_results": {"notes": ["Within 1.5 eV of the Fermi level the density of states, per eV and atom and averaged over about 0.1 eV, is highest (1.25) at −1.35 eV. Within 1.5 eV of the Fermi level it is lowest (0.25) at the upper end of that range."]}, "run_times": {"this_property": ["Our DFT code, r²SCAN single point with density of states, 2 runs (10 atoms, 324 k-points, 1,792-point k-mesh for the density of states): 28 to 31 s each on 16 vCPUs (AMD EPYC).", "Of these, the runs added for the analysis of the shells (methods run: r²SCAN) used 7.5 vCPU-minutes.", "Of these, the runs added for the analysis of the Fermi level (methods run: r²SCAN) used 8.3 vCPU-minutes.", "A calculation may also rest on runs that weren't added for it."]}}